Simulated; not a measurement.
{"material": "amorphous Ge₃₇Sb₂₄S₃₉", "family": "selector and phase-change alloys", "design": {"base": "Ge", "second": "Sb", "second_percent": 24, "third": "S", "third_percent": 39, "fourth": null, "fourth_percent": 0}, "nominal_atomic_percent": {"Ge": 37.0, "S": 39.0, "Sb": 24.0}, "method": "One cell of this glass, which learned potentials quenched from the melt and DFT then relaxed. One cell's values scatter about the glass's. The melts were cooled under a load, which was chosen to bring six trial glasses near their measured densities. So fast a quench leaves more disorder than a real glass has, and the composition may really crystallise or unmix. VASP then calculated the cells in r²SCAN+rVV10 at one k-point, without spin. A cell counts as relaxed if no force is over 0.15 eV/Å. A learned potential proposes how the ions follow a strain or a field, and directions in which it slides are pinned. That can leave one cell's modulus a fifth too high. The moduli are Voigt's averages, an upper bound. Neighbours are counted within 0.4 Å of the sum of their covalent radii but not across four-membered rings, and their means are over the atoms. The mean bond length averages each kind of bond's median. The formation energy is from the elements' crystals and molecules, whose runs had their own cutoff and k-meshes, with no correction. The electrons' responses are plain r²SCAN's. The spectrum is of independent electrons on a finer mesh, with the empty bands raised by HSE06's shift. Tauc's line is fitted where α is 100,000 to 400,000 per cm. The index is at 1550 nm, from that spectrum alone. The index leaves out the defects' absorption, below the Tauc gap or under 0.25 eV in r²SCAN. A nearly gapless cell's index can be a fifth from the others'.", "check_against_measurements": {"summary": "Against measurements on chalcogenide films and glasses, this method's mean error, and its root-mean-square error in a change, were: density 3% low and 4% (32 cases, and 1 with no value); Young's modulus 14% low and 20% (32 cases); index 7% high and 11% (18 cases); dielectric constant κ 4% high and 24% (8 cases, and 2 with no value); Tauc gap 22% low and 29% (27 cases). Over amorphous materials of all sorts, they were 1% high and 2% for 50 bond lengths, and 1% high and 13% for 53 coordination numbers. Between like materials the Tauc gap did no better than predicting no change. There were too few cases to judge dielectric constant κ. No formation energy or thermal conductivity was compared.", "properties": {"density": {"bar": "met", "least_change_taken_as_resolved": "10%"}, "Young's modulus": {"bar": "missed, with an error in a change of 20%, against a bar of 13% and 44% for predicting no change", "least_change_taken_as_resolved": "22%"}, "refractive index": {"bar": "missed, with an error in a change of 11%, against a bar of 3.5% and 22% for predicting no change", "least_change_taken_as_resolved": "13%"}, "mean bond length": {"bar": "missed, with an error in a change of 2.7% among films, against a bar of 2% and 22% for predicting no change", "least_change_taken_as_resolved": "4%"}, "mean coordination number": {"bar": "missed, with an error in a change of 13% (15% among films), against a bar of 10% and 69% for predicting no change", "least_change_taken_as_resolved": "17%"}}, "failed": {"Tauc gap, between like materials": "an error in a change of 29%, against a bar of 9% and 24% for predicting no change"}}, "atoms_in_the_cell": {"Ge": 37, "S": 39, "Sb": 24}, "density_g_per_cm3": 4.387, "youngs_modulus_gpa": 34.736, "mean_coordination": 2.98, "mean_bond_length_angstrom": 2.484, "formation_energy_ev_per_atom": -0.084, "refractive_index": 3.791, "tauc_gap_ev": 0.762, "bulk_modulus_gpa": 24.43, "shear_modulus_gpa": 13.751, "hse06_gap_between_levels_at_gamma_ev": 0.75, "failures": ["It gave no response to a field. The electrons didn't reach self-consistency."], "structure_from_the_learned_potential": {"cubic_cell_side_angstrom": 13.705, "positions_angstrom": {"Ge": [[13.088, 1.846, 10.935], [7.73, 5.598, 12.6], [10.323, 7.815, 9.871], [2.347, 2.492, 13.344], [11.15, 2.692, 9.539], [13.253, 8.398, 7.501], [7.242, 2.258, 6.701], [0.195, 13.469, 9.809], [5.476, 3.736, 1.843], [10.496, 8.667, 0.133], [13.488, 5.193, 3.318], [2.695, 9.522, 5.94], [2.528, 13.649, 13.12], [13.505, 5.186, 6.9], [7.65, 6.564, 7.599], [0.337, 8.004, 11.026], [6.057, 10.654, 3.835], [4.116, 6.974, 1.744], [9.264, 3.321, 7.798], [6.404, 13.654, 6.938], [10.189, 1.726, 13.525], [2.629, 9.203, 9.455], [0.512, 7.682, 2.391], [10.948, 0.416, 8.542], [12.393, 2.092, 5.703], [9.153, 8.7, 11.831], [9.872, 4.611, 11.881], [10.086, 4.729, 5.901], [8.757, 5.439, 1.168], [0.347, 10.089, 12.437], [9.366, 11.909, 3.77], [7.892, 12.014, 7.965], [4.323, 4.017, 13.384], [8.947, 10.889, 5.998], [1.398, 12.1, 11.455], [0.277, 12.388, 6.134], [11.673, 9.341, 4.376]], "S": [[8.415, 10.83, 11.629], [9.45, 2.422, 11.322], [12.347, 0.808, 12.832], [8.841, 13.673, 9.145], [0.962, 6.512, 8.231], [0.471, 0.911, 4.794], [2.552, 11.931, 5.291], [5.632, 5.731, 2.84], [8.285, 4.935, 9.036], [7.27, 9.52, 5.488], [4.445, 9.175, 7.902], [13.149, 3.079, 7.669], [1.227, 10.157, 7.742], [8.308, 6.035, 5.504], [1.394, 12.954, 1.591], [2.605, 7.304, 3.311], [1.094, 4.822, 5.152], [5.317, 8.798, 1.277], [3.228, 11.287, 10.401], [7.798, 11.206, 2.348], [7.206, 7.626, 11.782], [9.664, 0.378, 3.424], [1.964, 9.719, 0.32], [10.922, 9.845, 6.409], [0.997, 0.229, 7.791], [3.196, 5.98, 13.65], [7.693, 3.329, 1.378], [7.39, 2.851, 4.539], [6.144, 13.062, 4.737], [12.079, 12.289, 9.201], [10.941, 0.458, 6.307], [11.578, 6.267, 6.678], [9.086, 13.448, 13.702], [8.752, 8.389, 8.359], [0.128, 8.846, 4.478], [5.47, 3.565, 7.325], [12.298, 9.07, 9.684], [10.922, 7.446, 3.453], [11.433, 11.23, 3.214]], "Sb": [[3.732, 1.039, 10.404], [4.92, 6.635, 7.496], [6.27, 13.702, 11.365], [4.273, 6.026, 10.28], [0.856, 3.924, 11.666], [11.213, 4.427, 0.475], [4.94, 12.582, 0.038], [6.445, 11.029, 10.059], [3.822, 2.134, 3.512], [12.365, 6.918, 13.106], [8.866, 7.99, 2.223], [3.516, 12.861, 3.051], [4.2, 9.805, 12.955], [6.025, 3.982, 11.343], [11.273, 3.568, 3.75], [3.365, 2.522, 6.571], [2.785, 3.671, 9.526], [11.922, 10.964, 0.127], [1.436, 3.139, 2.081], [11.738, 5.647, 10.402], [7.324, 0.933, 3.017], [10.452, 12.524, 11.866], [13.38, 0.909, 2.374], [3.861, 13.606, 7.756]]}}, "structure_relaxed_by_dft": {"cubic_cell_side_angstrom": 13.744, "positions_angstrom": {"Ge": [[13.132, 1.892, 11.075], [7.68, 5.669, 12.588], [10.321, 7.873, 9.945], [2.556, 2.489, 13.46], [11.239, 2.801, 9.681], [13.246, 8.393, 7.642], [7.205, 2.366, 6.565], [0.209, 13.6, 9.896], [5.601, 3.872, 2.19], [10.51, 8.694, 0.137], [13.71, 5.153, 3.279], [2.293, 9.557, 5.721], [2.512, 13.655, 13.275], [13.543, 5.2, 6.895], [7.672, 6.597, 7.62], [0.393, 8.007, 11.131], [6.206, 10.685, 3.835], [4.283, 7.12, 1.699], [9.242, 3.212, 7.741], [6.491, 0.031, 6.793], [10.223, 1.736, 13.652], [2.595, 9.221, 9.493], [0.693, 7.706, 2.398], [10.974, 0.52, 8.693], [12.385, 2.17, 5.76], [9.14, 8.791, 11.87], [9.831, 4.63, 11.93], [10.019, 4.711, 5.861], [8.744, 5.522, 1.108], [0.374, 10.136, 12.494], [9.563, 11.962, 3.861], [7.956, 12.196, 7.968], [4.521, 4.1, 13.654], [9.056, 10.975, 6.091], [1.374, 12.167, 11.511], [13.472, 12.587, 6.367], [11.79, 9.351, 4.511]], "S": [[8.405, 10.934, 11.722], [9.52, 2.412, 11.417], [12.42, 0.81, 12.983], [8.867, 0.027, 9.294], [0.931, 6.511, 8.281], [0.303, 0.846, 4.841], [1.726, 11.717, 4.969], [5.923, 6.07, 2.773], [8.29, 4.913, 8.968], [7.288, 9.691, 5.64], [4.562, 9.152, 8.231], [13.293, 3.079, 7.65], [1.152, 10.133, 7.771], [8.324, 6.171, 5.489], [1.238, 12.92, 1.488], [2.784, 7.374, 3.327], [1.191, 4.933, 5.188], [5.367, 9.002, 1.186], [3.17, 11.339, 10.404], [8.035, 11.204, 2.413], [7.187, 7.682, 11.69], [9.803, 0.386, 3.463], [2.046, 9.791, 0.314], [10.986, 9.826, 6.54], [1.007, 0.174, 7.844], [3.308, 6.07, 13.71], [7.784, 3.415, 1.314], [7.533, 2.843, 4.396], [6.203, 13.144, 4.599], [12.103, 12.388, 9.265], [10.982, 0.499, 6.437], [11.57, 6.202, 6.671], [9.044, 13.503, 13.734], [8.742, 8.438, 8.426], [0.149, 8.524, 4.663], [5.305, 3.528, 7.037], [12.343, 9.092, 9.817], [11.022, 7.537, 3.452], [11.692, 11.301, 3.429]], "Sb": [[3.64, 0.855, 10.088], [4.925, 6.754, 7.55], [6.152, 0.059, 11.338], [4.223, 5.95, 10.273], [1.07, 3.816, 11.732], [11.217, 4.54, 0.504], [4.955, 12.596, 13.73], [6.519, 11.117, 10.046], [3.835, 1.637, 3.398], [12.375, 6.931, 13.139], [8.919, 8.031, 2.242], [3.154, 12.505, 3.095], [4.225, 9.842, 12.856], [5.966, 3.985, 11.392], [11.404, 3.61, 3.721], [3.288, 2.291, 6.287], [2.788, 3.582, 9.443], [11.986, 10.96, 0.193], [1.55, 2.98, 2.164], [11.685, 5.674, 10.417], [7.446, 0.893, 2.908], [10.513, 12.569, 11.994], [13.299, 0.931, 2.382], [3.962, 13.465, 7.46]]}}, "run_times": ["melt and quench on a learned NEP in LAMMPS, and an anneal on PET-MAD-S 1.6, 6 runs (100 atoms): 835 to 1,007 s each on 4 vCPUs (AMD EPYC, Intel Xeon).", "r²SCAN+rVV10 relaxation in VASP, 6 runs (100 atoms): 490 to 1,308 s each on 16 vCPUs (AMD EPYC, Intel Xeon).", "r²SCAN response to a field in VASP, 3 runs (100 atoms): 1,459 to 2,269 s each on 16 vCPUs (AMD EPYC, Intel Xeon).", "r²SCAN+rVV10 force constants in VASP, 3 runs (100 atoms): 654 to 791 s each on 16 vCPUs (AMD EPYC).", "r²SCAN+rVV10 elastic constants in VASP, 6 runs (100 atoms): 607 to 1,217 s each on 16 vCPUs (AMD EPYC, Intel Xeon).", "HSE06 levels in VASP, 4 runs (100 atoms): 124 to 231 s each on 16 vCPUs (AMD EPYC, Intel Xeon).", "r²SCAN optical spectrum in VASP, 4 runs (100 atoms): 343 to 564 s each on 16 vCPUs (AMD EPYC, Intel Xeon).", "r²SCAN response to a field in VASP, with no result: 3,456 s on 16 vCPUs (Intel Xeon)."]}